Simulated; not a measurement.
{"formula": "YSbF8", "space_group": "P2_1/m", "property": "Seebeck coefficient against doping and temperature", "of": {"carriers": "electrons"}, "method": {"name": "Boltzmann equation at a constant relaxation time, on HSE06's bands with spin–orbit coupling, as our own script fitted them to its levels and r²SCAN's", "program": "The DFT code and BoltzTraP2 26.3.1", "known_error": "In our only tests with gaps over 1 eV in r²SCAN, on three oxides and TiCoSb, whose gaps reach 2.2 eV, it fell short of all 14 measured coefficients, typically by a third."}, "notes": ["BoltzTraP2 interpolated the bands from 90 k-points that symmetry leaves distinct, and misses further points near the edges by about 1 meV.", "Each mass is that of one parabolic band with as many electrons and the same conductivity or Seebeck coefficient.", "The values without an axis are for grains of all orientations side by side. In so low a symmetry the axes are the conductivity's principal ones, which are found anew at each doping and temperature.", "While one sign of carrier conducts, the coefficient depends on how the relaxation time changes with energy, and not on its length. The second set of values has scattering in proportion to the density of states, which in doped crystals missed measurements by more, nearly always falling short, and sometimes had the wrong sign.", "The highest power factor is sought among the dopings of 10¹⁷ to 10²¹ per cm³ that give the coefficient the carriers' own sign, and leave the Fermi level within 0.5 eV of the gap.", "Doping only moves the Fermi level in the static crystal's bands, which is crude at 10²¹ per cm³. Phonon drag and polarons are left out, and whether the crystal can be so doped or so heated isn't calculated.", "The remaining notes are on the crystal's structure and ground state.", "The gap of a halide in r²SCAN is typically 25 to 35% too narrow, by our tests."], "structure": {"cell": {"a": 6.247, "b": 6.484, "c": 6.937, "beta": 105.78}, "sites": [["Y", "2e", 0.0824, 0.25, 0.4239], ["Sb", "2e", 0.698, 0.25, 0.8095], ["F", "2e", 0.459, 0.25, 0.9197], ["F", "2e", 0.4968, 0.25, 0.5494], ["F", "2e", 0.887, 0.25, 0.0783], ["F", "2e", 0.9689, 0.25, 0.733], ["F", "4f", 0.1949, 0.5294, 0.5999], ["F", "4f", 0.2749, 0.0414, 0.2087]], "relaxed_in": "r²SCAN", "starting_structure": "a guess, made by putting other elements into another crystal's structure, and relaxing or resizing it with learned potentials"}, "values": {"net_doping_per_cm3": [1e+18, 1e+19, 1e+20, 1e+21], "seebeck_coefficient_microvolt_per_K": {"300 K": [-477, -282, -112, -29], "600 K": [-569, -372, -185, -55], "900 K": [-623, -425, -233, -77]}, "seebeck_coefficient_with_scattering_by_density_of_states_microvolt_per_K": {"300 K": [-425, -233, -77, -9], "600 K": [-515, -319, -136, -17], "900 K": [-566, -368, -178, -28]}, "seebeck_coefficient_by_axis_microvolt_per_K": {"best conducting": {"300 K": [-478, -283, -114, -31], "600 K": [-571, -374, -187, -61], "900 K": [-627, -429, -238, -88]}, "second": {"300 K": [-477, -282, -112, -29], "600 K": [-569, -372, -185, -53], "900 K": [-622, -424, -232, -72]}, "third": {"300 K": [-476, -281, -111, -28], "600 K": [-566, -369, -182, -49], "900 K": [-618, -420, -228, -66]}}, "conductivity_over_relaxation_time_1e18_per_ohm_m_s": {"300 K": [0.031, 0.31, 3.0, 23], "600 K": [0.029, 0.29, 2.9, 23], "900 K": [0.027, 0.27, 2.7, 21]}, "conductivity_over_relaxation_time_by_axis_1e18_per_ohm_m_s": {"best conducting": {"300 K": [0.037, 0.37, 3.6, 29], "600 K": [0.036, 0.36, 3.5, 29], "900 K": [0.034, 0.34, 3.3, 28]}, "second": {"300 K": [0.032, 0.32, 3.1, 24], "600 K": [0.03, 0.3, 2.9, 23], "900 K": [0.028, 0.28, 2.7, 21]}, "third": {"300 K": [0.024, 0.24, 2.3, 17], "600 K": [0.023, 0.23, 2.2, 16], "900 K": [0.021, 0.21, 2.0, 15]}}, "fermi_level_above_the_conduction_band_bottom_eV": {"300 K": [-0.08, -0.02, 0.08, 0.35], "600 K": [-0.21, -0.09, 0.05, 0.34], "900 K": [-0.37, -0.19, 0.01, 0.32]}, "conductivity_mass_in_electron_masses": {"300 K": [0.9, 0.9, 0.94, 1.2], "600 K": [0.96, 0.96, 0.99, 1.2], "900 K": [1.0, 1.0, 1.1, 1.3]}, "seebeck_mass_in_electron_masses": {"300 K": [0.88, 0.88, 0.89, 0.98], "600 K": [0.9, 0.9, 0.91, 0.94], "900 K": [0.91, 0.91, 0.91, 0.89]}, "highest_power_factor_over_relaxation_time_1e10_W_per_m_K2_s": {"300 K": 3.9, "600 K": 10, "900 K": 17}, "doping_at_that_power_factor_per_cm3": {"300 K": 7e+19, "600 K": 2e+20, "900 K": 3e+20}, "seebeck_coefficient_at_that_power_factor_microvolt_per_K": {"300 K": -137, "600 K": -139, "900 K": -150}, "gap_of_these_bands_eV": 6.17}, "ground_state": {"method": "r²SCAN", "program": "dft", "energy_above_hull_meV_per_atom": 0, "magnetic_order": "none"}, "notes_on_the_results": {"notes": ["The bands are r²SCAN's, corrected by a fit to HSE06's own levels at 39 k-points. Near the edges the fit misses a point that is left out of it by about 1 meV, on average.", "The bands have a gap of 6.17 eV, against a gap of 4.78 eV in r²SCAN with spin–orbit coupling.", "Within 0.3 eV of their bottom, the conduction bands have minima at Γ (one valley)."]}, "run_times": {"this_property": ["r²SCAN+SOC single point with band energies, 3 runs (20 atoms, 36 k-points): from 8 s (bands at 9 k-points) to 57 s (bands at 70 k-points) on 16 vCPUs, summing to 82 s.", "Gaussian-process model of a hybrid's correction to the bands, 3 runs: 1 s each on 4 vCPUs (AMD EPYC), summing to 3 s.", "HSE06+SOC single point with band energies, 3 runs (20 atoms, 20 k-points, light settings): from 1.8 min (bands at 9 k-points) to 2.2 min (bands at 12 k-points) on 32 vCPUs (Intel Xeon), summing to 6.0 min.", "BoltzTraP2, band interpolation and Boltzmann transport (20 atoms, 11 bands, 90 irreducible k-points): 4 s on 4 vCPUs (AMD EPYC).", "BoltzTraP2, band interpolation and search for valleys (20 atoms, 11 bands, 90 irreducible k-points): 2 s on 4 vCPUs (AMD EPYC).", "Together these used 3.6 vCPU-hours."]}}